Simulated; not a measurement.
{"formula": "CuNbO3", "space_group": "R-3", "property": "relaxed structure and formation energy", "method": {"name": "r²SCAN", "program": "dft", "known_error": "On oxides and halides in our tests, it missed measured formation enthalpies by 0.07 eV per atom and volumes by 1% on average. Its competing phases and elements may have used any of our builds. Put on one zero, their energies agreed within 0.13 meV per atom in nine of ten, but about one magnetic run in fifty ended in another state."}, "notes": ["The hull is built from a list of measured and predicted phases of these elements, in the same method. Most of those were relaxed by a learned potential and then loosely by DFT, which in a few left the potential's cell as it was.", "In our tests the cohesive energies of 22 transition metals missed by 0.4 eV per atom on average, and a compound carries its elements' errors in proportion.", "The formation energy is relative to fcc Cu, bcc Nb and O₂ molecules.", "r²SCAN binds monovalent Cu in oxides too weakly against divalent Cu and the metal, by about 0.1 eV for each Cu atom in our test against measurement. So it makes Cu₂O unstable against CuO and Cu, though the real one is stable.", "r²SCAN puts Cu's and Ag's filled d levels too high, so such a compound's gap is typically 0.8 to 1.5 eV too narrow, and can close."], "caution": "Some of these results are doubtful; see the notes after them.", "structure": {"cell": {"a": 5.259, "c": 14.244}, "sites": [["Cu", "6c", 0, 0, 0.128], ["Nb", "6c", 0, 0, 0.3523], ["O", "18f", 0.0138, 0.3719, 0.923]], "relaxed_in": "r²SCAN", "before_relaxation": {"source": "a calculated one from the Open Quantum Materials Database", "space_group": "R-3", "cell": {"a": 5.253, "c": 14.185}, "sites": [["Cu", "6c", 0, 0, 0.1343], ["Nb", "6c", 0, 0, 0.3538], ["O", "18f", 0.016, 0.3708, 0.9211]]}}, "values": {"formation_energy_eV_per_atom": -2.07, "energy_above_hull_meV_per_atom": 106, "cohesive_energy_eV_per_atom": 5.84, "band_gap_eV": 1.31, "gap_is_direct": true, "least_direct_gap_eV": 1.31, "density_g_per_cm3": 5.97, "volume_Å3_per_atom": 11.37, "magnetic_order": "none", "dimensions_of_bonding": 3, "is_polar": false, "nearest_neighbours_Å": {"Nb–O": 1.92, "Cu–O": 2.05}, "neighbours": {"Cu": "6 O (3 at 2.05 and 3 at 2.44 Å) [CuO₆ octahedron, uneven bonds, angles 70 to 108°]", "Nb": "6 O (3 at 1.92 and 3 at 2.12 Å) [NbO₆ octahedron, uneven bonds, angles 81 to 103°]", "O": "2 Nb at 1.92 and 2.12 Å and 2 Cu at 2.05 and 2.44 Å"}, "shortest_distances_of_other_pairs_Å": {"Nb–Nb": 3.08, "Cu–Nb": 3.19, "Cu–Cu": 3.23}, "lowest_mixture_of_other_formulas": [{"formula": "Nb2O5", "space_group": "C2/c", "share_of_atoms": 0.7, "formation_energy_eV_per_atom": -2.889, "structure_is_from": "the Materials Project"}, {"formula": "CuO", "space_group": "C2/c", "share_of_atoms": 0.2, "formation_energy_eV_per_atom": -0.771, "structure_is_from": "the Materials Project"}, {"formula": "Cu", "share_of_atoms": 0.1}], "energy_above_that_mixture_meV_per_atom": 106}, "measured": ["Measured on NbCuO3 (C2/m): band gap 2.0 eV.", "Measured on CuNbO3 (C2/m): band gap 2.0 eV (approximate value).", "Measured on CuNbO3 (C2/m): optical gap 2.0 eV (at an unstated temperature).", "Measured on CuNbO3 (C2/m): smallest direct gap 2.09 eV (powder, diffuse reflectance).", "Measured on NbCuO3 (C2/m): volume 13.54 Å³/atom (diffraction)."], "notes_on_the_results": {"notes": ["DFT reaches this structure both by itself and after a learned potential has taken the relaxation's first steps. No distortion of lower symmetry was looked for, except any that an order of spins or orbitals brings, so the crystal may be unstable against one.", "In a separate calculation of its elastic constants at 0 K, a strain lowered the structure's energy, so it came out mechanically unstable. These values are for it undistorted.", "Through its 6 O, Cu shares a face with 1 Nb, edges with 3 Cu, and corners with 9 Nb. Through its 6 O, Nb shares a face with 1 Cu, edges with 3 Nb, and corners with 9 Cu.", "Another structure of this formula, a measured one (COD 1530352) in space group C2/m, lies 74 meV per atom below the crystal. That structure has a formation energy of −2.144 eV per atom and 13.7 Å³ per atom, and is listed with 20 atoms in its primitive cell. On its own mesh of k-points, that structure's gap is 1.2 eV in r²SCAN.", "No moments survive from a start with parallel spins.", "The band gap is direct, at a point near k = (0.06, 0.43, 0.46). Here k is in the reciprocal axes of the conventional cell."]}, "run_times": {"relaxation_and_ground_state": ["The learned potential PET-MAD, first guess at the structure, which DFT may not use (10 atoms): 15 s on 4 vCPUs (AMD EPYC).", "r²SCAN single point, 3 runs (10 atoms): from 7 s to 14 s (both of those: 98 k-points, spin-polarised) on 4 vCPUs (AMD EPYC), summing to 34 s.", "r²SCAN relaxation, 2 runs (10 atoms): 16 s (4×4×4 k-mesh, 6 steps) and 19 s (98 k-points, 8 steps) on 4 vCPUs (AMD EPYC).", "r²SCAN single point with band energies, 3 runs (10 atoms, 98 k-points): from 8 s to 15 s (both of those: bands at 45 k-points) on 4 vCPUs (AMD EPYC), summing to 35 s.", "Together these used 7.9 vCPU-minutes."]}}